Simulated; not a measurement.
{"formula": "SnS", "space_group": "Pnma", "property": "sound speeds, the Debye temperature, and rough estimates of the thermal conductivity", "method": {"name": "Christoffel's equation for sound, starting from the crystal as relaxed in SCAN", "program": "VASP 6.6.1", "in_general": "The elastic constants, from strained cells in the ground state's own method, give the speeds and the Debye temperature. Cahill's model gives the conductivity of a glass, and Slack's formula a rough one for the crystal, with no scattering calculated and the anharmonicity guessed from Poisson's ratio. In our test on 51 measured crystals, with r²SCAN's elastic constants, Slack's was typically off by a factor of 2.6, either way. The ground state's own program gives the stresses. Our own scripts fit the elastic constants to them, and apply the published formulas."}, "structure": {"cell": {"a": 11.227, "b": 3.941, "c": 4.549}, "sites": [["Sn", "4c", 0.1189, 0.25, 0.1337], ["S", "4c", 0.3488, 0.25, 0.0112]], "relaxed_in": "SCAN", "starting_structure": "a measured one from the Crystallography Open Database"}, "values": {"longitudinal_sound_speed_of_a_polycrystal_in_km/s": null, "shear_sound_speed_of_a_polycrystal_in_km/s": null, "Debye_mean_of_the_sound_speeds_in_km/s": null, "highest_sound_speed_in_any_direction_in_km/s": null, "lowest_sound_speed_in_any_direction_in_km/s": null, "acoustic_impedance_of_a_polycrystal_in_MRayl": null, "Debye_temperature_from_the_elastic_constants_in_K": null, "least_lattice_thermal_conductivity_at_300_K_by_Cahill's_model_in_W/(m_K)": null, "lattice_thermal_conductivity_at_300_K_by_Slack's_formula_in_W/(m_K)": null}, "notes_on_the_results": {"notes": ["Sound, from the elastic constants by VASP's SCAN: not settled. Two cells with opposite strains lie on average 0.11 meV per atom lower than they would if their stress were linear in the strain, so the stresses give no reliable elastic constants. That happens where the atoms are about to shift off their places, and any strain of that kind tips them."]}, "run_times": {"this_calculation": ["The learned potential PET-OMat, finite-difference Hessian to precondition DFT's relaxation, 7 runs (8 atoms): 8 to 11 s each on 4 vCPUs (Intel Xeon), summing to 66 s.", "VASP, SCAN relaxation in a fixed cell for the elastic constants, 7 runs (8 atoms, 100 k-points): from 3.1 min (3 steps) to 28 min (9 steps) on 16 vCPUs, summing to 73 min.", "Together these used 19 vCPU-hours."]}}